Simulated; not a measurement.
{"fragment": "C2H5", "formula": "C2H5", "covered_by": "hfac*, 3 in the cell, or 1.9 a nm²", "abbreviations": {"hfac": "hexafluoroacetylacetonate, C5HO2F6"}, "face": "Ir(111)", "about": "Part of a network of reactions for the thermal atomic layer deposition of Ir on itself. The slab was cut from the crystal at rev-vdW-DF2's lattice (a = 3.859 Å), and is 11.1 Å thick, with its lowest 67% of atoms held. In rev-vdW-DF2's tests of this slab with Cl, CO and an adatom, a finer k-mesh than the energies' moved an energy of adsorption by up to 0.02 eV (1.0%), a wider cell (where the site was the same) by 0.05 eV (2.3%), and more held layers by 0.06 eV (2.9%), where the percentages are of those energies' mean size.", "method": "Plane-wave PAW DFT in our DFT code. rev-vdW-DF2 made the structures and vibrations, from starts that learned potentials proposed, and r²SCAN+rVV10, optB88-vdW and RPBE are single points on those structures. optB88-vdW is close kin to rev-vdW-DF2, so their agreement shows little. RPBE has no dispersion, so it binds large fragments too weakly, to the slab and to each other. A star marks what is adsorbed. Energies are electronic, with no zero-point energy unless they say so. PET-MAD ran with D3 dispersion. The slab is Ir150, with its lowest 100 atoms held, in a cell of 1.61 nm² by 30 Å, with a dipole correction. Its k-mesh is 2×2 shifted for structures and 3×3 shifted for energies, which are extrapolated from a Gaussian smearing of 0.2 eV. Each energy had a search for lower electronic states. rev-vdW-DF2's also tested for a magnet, and the other methods have spin only where it found one. In a bond or a structure the slab's atoms are marked (s) and the layer's (l), and z is from the slab's highest atom under the layer alone. Atoms count as bonded within 1.22 times the sum of their covalent radii plus 0.1 Å, and hollows of different stacking aren't told apart. Wavenumbers are with the slab held still, so by the reduced mass the stretch of a bond to one of its atoms is too low, by up to about half where that atom is much the lighter. The layer is held still too, so the stretch of a heavy atom's bond to one of its light atoms can be several times too low. The layer's copies are spectators, and whatever the equation names is added to them. Every structure has that same count, which stay whole on the slab but are arranged anew, and its energy is taken against the layer alone, as its own search arranged it, which needn't be the lowest way. What is added can squeeze the spectators into the rest of a small cell, which can cost more than on a wide face at this coverage. Only a metal atom that is added, bare or in a complex, may bond to spectators, and not if one of its ligands is their like. Any other bond to one counts as another species, and so as another step. Whether such a layer would form, or last at a process's temperature, isn't tested here.", "the_layer_alone_in_rev-vdW-DF2": {"copies_by_their_bonds": {"C to 1 Ir (×2); O to 1 Ir (×2)": 3}}, "known_errors": ["Against 9 binding energies of H, O and small molecules on Ru, Rh and Ir, derived from measurements, the mean absolute error was 0.33 eV (29% of the mean size) in rev-vdW-DF2, 0.49 (43%) in r²SCAN+rVV10, 0.33 (29%) in optB88-vdW and 0.29 (25%) in RPBE. In rev-vdW-DF2, all of them were too strong. RPBE's error is mostly that of NH₃ and two alkanes, which it binds too weakly or not at all. In rev-vdW-DF2, 7 differences between them of over 0.2 eV (0.61 on average) were 25% off, and 100% had the right sign. So rev-vdW-DF2 missed our pass mark (0.2 eV and 25%, with differences under 50% off and 85% right in sign). Trends between faces are barely tested. No measured case had a halogen, a precursor or a large ligand, or was on Mo or a compound.", "That check is of clean faces. Among spectators only two values were checked, water's binding among O on Ru and CO's barrier to burning among O on Rh (with 0.44 of a layer, against the measured 0.5), and the mean absolute error was 0.18 eV (20% of the mean size) in rev-vdW-DF2, 0.33 (37%) in r²SCAN+rVV10, 0.18 (21%) in optB88-vdW and 0.27 (30%) in RPBE. These are too few for a pass.", "A lower arrangement may exist. A fragment that is no step's reactant has seldom had such a start.", "Of 161 random states and tops on covered faces, a search twice as long from another seed found one lower by over 0.1 eV for 29 (18%), by 1.12 eV at most, and only a higher one for 25. It found one for 1 of the 2 that had none.", "In 14 random cases with no spin in the narrower cells, VASP's r²SCAN+rVV10 gave the saddles' heights over their two ends within 0.008 eV of this program's on average (1.0% of their mean size), and 0.04 eV at worst."], "search": "The learned potential PET-MAD relaxed 73 starts, and then 32 changes to the lowest. Some were set aside, as it broke up (2 starts); it bonded to a spectator (1 start). Another learned potential relaxed the lowest again. DFT relaxed 4 of the proposed structures.", "reaction": "2 CH4(g) → C2H5* + 1.5 H2(g)", "its_energy_eV": {"covered": {"rev-vdW-DF2": 0.81, "r²SCAN+rVV10": 0.78, "optB88-vdW": 0.71, "RPBE": 1.92, "range": "1.21 eV, 115% of their mean size (0.10 eV without RPBE)", "signs": "agree"}, "clean": {"rev-vdW-DF2": 0.78, "r²SCAN+rVV10": 0.78, "optB88-vdW": 0.75, "RPBE": 1.58}}, "rise_from_the_clean_face_eV": {"rev-vdW-DF2": 0.03, "r²SCAN+rVV10": 0.01, "optB88-vdW": -0.04, "RPBE": 0.34, "range": "0.38 eV, 362% of their mean size (0.07 eV without RPBE)", "signs": "differ, but only by RPBE's"}, "in_rev-vdW-DF2": {"bonded": "C to 1 Ir", "bonded_on_the_clean_face": "C to 1 Ir", "bonds_to_the_slab_Å": {"C1–Ir(s)": [2.13]}, "own_bonds_Å": {"C1–H2": 1.1, "C1–H3": 1.1, "C1–C4": 1.51, "C4–H5": 1.11, "C4–H6": 1.11, "C4–H7": 1.1}, "bader_charge_e": 0.0, "bader_charges_e": {"C1": -0.1, "H2": 0.02, "H3": 0.03, "C4": 0.03, "H5": 0.03, "H6": 0.0, "H7": -0.0}, "work_function_eV": {"the_layer_alone": 6.14, "with_it": 5.91}, "wavenumbers_cm-1": "94 108 188 245 300 451 661 888 916 1000 1127 1189 1335 1378 1390 1404 2871 2918 2929 2944 2991", "to_the_nearest_spectators_Å": ["H3–O(l) 2.44", "H6–F(l) 2.52", "C4–F(l) 3.32"], "structure_Å": "C1 0.00 0.00 2.16; H2 -0.05 1.07 2.43; H3 0.98 -0.39 2.48; C4 -1.14 -0.77 2.78; H5 -1.09 -0.70 3.89; H6 -2.13 -0.38 2.47; H7 -1.11 -1.85 2.53; Ir(s) 0.07 -0.08 0.03; O(l) 1.30 -2.76 2.02; F(l) -3.60 1.42 3.42; F(l) -3.89 -2.49 3.49"}, "notes": ["Some of the clean face's values are from a cell of another width."], "run_times": ["a search for a fragment's layers with the learned potential PET-MAD (234 atoms): 5,997 s on 16 vCPUs (AMD EPYC).", "anneals by molecular dynamics, and relaxations with a learned potential, and not DFT (192 atoms): 169 s on one shared H100.", "relaxations with a learned potential, and not DFT, 2 runs (192 to 199 atoms): 2 to 3 s each on one shared H100.", "rev-vdW-DF2 relaxation of a slab in our DFT code, 8 runs (192 to 199 atoms): 476 to 2,193 s each on 16 vCPUs (AMD EPYC, Intel Xeon).", "a run of our DFT code that needed more memory, 3 runs (192 to 199 atoms): 339 to 481 s each on 16 vCPUs (AMD EPYC).", "a run of our DFT code that needed more memory (192 atoms): 1,212 s on 32 vCPUs (AMD EPYC).", "rev-vdW-DF2 single point on a slab in our DFT code, with a search for lower electronic states (192 atoms): 1,584 s on 60 vCPUs (Intel Xeon).", "a search for a fragment's poses with the learned potential PET-MAD (157 atoms): 378 s on 16 vCPUs (AMD EPYC).", "a search for a fragment's poses among spectators with the learned potential PET-MAD (199 atoms): 961 s on 16 vCPUs (AMD EPYC).", "rev-vdW-DF2 single point on a slab in our DFT code, with a search for lower electronic states, 2 runs (192 to 199 atoms): 986 to 1,171 s each on 32 vCPUs (AMD EPYC).", "r²SCAN+rVV10 single point on a slab in our DFT code, with a search for lower electronic states, 2 runs (192 to 199 atoms): 786 to 1,039 s each on 16 vCPUs (AMD EPYC).", "optB88-vdW single point on a slab in our DFT code, with a search for lower electronic states, 2 runs (192 to 199 atoms): 357 to 361 s each on 16 vCPUs (AMD EPYC, Intel Xeon).", "RPBE single point on a slab in our DFT code, with a search for lower electronic states, 2 runs (192 to 199 atoms): 304 to 585 s each on 16 vCPUs (AMD EPYC, Intel Xeon).", "rev-vdW-DF2 single point on a slab in our DFT code, with a search for lower electronic states (192 atoms): 203 s on 16 vCPUs (AMD EPYC).", "rev-vdW-DF2 force constants of an adsorbate by finite differences in our DFT code, 2 runs (199 atoms): 1,106 to 2,926 s each on 16 vCPUs (AMD EPYC, Intel Xeon)."]}